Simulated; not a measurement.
{"formula": "Ba3Te4O11", "space_group": "P-1", "property": "refractive index and optical absorption", "method": {"name": "r²SCAN by independent particles, moved to HSE06's gap, without excitons, local fields, phonons or spin–orbit coupling", "program": "dft", "known_error": "In our tests on 54 crystals with direct gaps over 1.2 eV, it missed the refractive index measured below the gap by 3% on average, while Abbe numbers were about a quarter too high, and absorption near the edge was often only half the measured."}, "notes": ["Local fields, which are strong in a molecule or a molecular ion, would lower the index most along its bonds, and can halve the birefringence. If p, d or f levels of Te form a band edge, spin–orbit coupling mixes them, which can brighten a weak or forbidden transition, though not one that parity forbids, and can shrink the spread between polarisations.", "Coordinates of k are in the reciprocal axes of the conventional cell.", "The remaining notes are on the crystal's structure and ground state.", "The gap in r²SCAN is typically 20 to 30% too narrow, by our tests."], "structure": {"cell": {"a": 7.948, "b": 9.518, "c": 10.079, "alpha": 97.93, "beta": 110.9, "gamma": 103.06}, "sites": [["Ba", "2i", 0.1416, 0.4089, 0.1767], ["Ba", "2i", 0.2839, 0.5432, 0.6269], ["Ba", "2i", 0.3097, 0.015, 0.1131], ["Te", "2i", 0.0497, 0.7596, 0.2829], ["Te", "2i", 0.0776, 0.8773, 0.7029], ["Te", "2i", 0.4391, 0.1935, 0.5387], ["Te", "2i", 0.4716, 0.3078, 0.943], ["O", "2i", 0.0039, 0.0573, 0.1535], ["O", "2i", 0.0581, 0.6771, 0.1082], ["O", "2i", 0.0657, 0.602, 0.3721], ["O", "2i", 0.1474, 0.2787, 0.4129], ["O", "2i", 0.2097, 0.7601, 0.8051], ["O", "2i", 0.264, 0.3518, 0.8104], ["O", "2i", 0.334, 0.8658, 0.3606], ["O", "2i", 0.4, 0.3156, 0.1], ["O", "2i", 0.405, 0.1023, 0.8787], ["O", "2i", 0.4612, 0.6075, 0.3608], ["O", "2i", 0.4817, 0.2069, 0.372]], "relaxed_in": "r²SCAN", "starting_structure": "a measured one from the Crystallography Open Database"}, "values": {"refractive_index_at_long_wavelengths": 1.93, "electronic_permittivity": 3.74, "refractive_index_at_589_nm": 1.98, "refractive_index_at_589_nm_by_polarisation": {"at 42° from c": 1.92, "at 37° from b": 1.99, "at 48° from a": 2.04}, "birefringence_at_long_wavelengths": 0.104, "birefringence_at_589_nm": 0.124, "abbe_number": 26, "onset_of_direct_absorption_at_1_per_μm_eV": 4.5, "onset_above_band_gap_eV": 0.04, "onset_of_direct_absorption_at_10_per_μm_eV": 4.68, "direct_absorption_at_589_nm_per_μm": 0, "efficiency_of_an_ideal_solar_cell_0.5_μm_thick_by_direct_absorption_percent": 0.0}, "ground_state": {"method": "r²SCAN", "program": "dft", "energy_above_hull_meV_per_atom": 0, "magnetic_order": "none"}, "notes_on_the_results": {"notes": ["Every transition is moved up by 0.77 eV, which makes the least direct gap 4.48 eV, as in HSE06. The band gap in HSE06 is 4.45 eV, and without phonons nothing is absorbed between the two.", "The transition across r²SCAN's least direct gap, at a point near k = (0.07, 0.39, −0.38), is weak: its Kane energy 2|p|²/m is 0.20 eV, as a mean over polarisations. The first transition at that point whose mean Kane energy is 1 eV or more lies 0.74 eV higher.", "Some polarisation reaches 1 per μm at 4.48 eV, and at 4.64 eV all of them do, a spread of 0.16 eV. The first polarisation lies at 39° from b and the last at 39° from c, 79° apart.", "Up to 11 eV, the mean ε₂, smoothed, has peaks of 3.4 at 5.7 eV and 4.4 at 8.7 eV.", "The onsets share the error of HSE06's gap. In our tests on crystals other than halides to which it gave 4 to 6 eV, HSE06 missed 14 measured band gaps by 0.4 eV on average, nearly always too narrow, and 28 edges of absorption by as much, either way."]}, "run_times": {"this_property": ["HSE06 single point with band energies (36 atoms, 12 k-points, bands at 10 k-points): 57 s on 32 vCPUs (AMD EPYC).", "r²SCAN single point with independent-particle optics, 2 runs (36 atoms, 36 k-points): 35 s (1 k-point for the optics, 101 empty bands) and 28 min (162 empty bands) on 16 vCPUs (AMD EPYC).", "Together these used 8.2 vCPU-hours."]}}